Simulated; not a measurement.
{"formula": "Ba5P", "space_group": "C2/m", "property": "Bader charges", "method": {"name": "r²SCAN, with Bader's analysis of the density", "program": "our DFT code", "known_error": "In our tests on over 100 crystals, our DFT code's and VASP's mean charges of an element differed by 0.01 e in the median, and by about 0.3 e at most, in perchlorates, where our DFT code's match a calculation with all the electrons."}, "notes": ["Sites are numbered by element in the order of the structure's list, and are given only where an element's atoms differ by 0.05 e or more.", "A Bader charge is not an oxidation state: in a salt it's usually smaller, and in an alloy it also counts how the atoms share the space.", "Our own script averages the atoms' charges, and gives any maximum of the density on a bond between two like atoms of a non-metal or metalloid to those atoms.", "Electrons between the atoms, as in an electride, count as an atom's unless the density has a maximum there."], "caution": "The crystal's structure or ground state is in some doubt; see the notes after the results.", "values": {"mean_charges_e": {"Ba": 0.41, "P": -2.04}, "charges_of_unlike_sites_e": {"Ba1": -0.01, "Ba2": 0.64, "Ba3": 0.38}, "mean_basin_volumes_Å3": {"Ba": 55.2, "P": 42.0}}, "structure": {"cell": {"a": 15.724, "b": 4.178, "c": 11.336, "beta": 121.33}, "sites": [["Ba", "2a", 0, 0, 0], ["Ba", "4i", 0.3389, 0, 0.2488], ["Ba", "4i", 0.3933, 0, 0.6044], ["P", "2c", 0, 0, 0.5]], "relaxed_in": "r²SCAN", "starting_structure": "a calculated one from the Alexandria database"}, "ground_state": {"method": "r²SCAN", "program": "our DFT code", "energy_above_hull_meV_per_atom": 73, "magnetic_order": "antiferromagnetic"}, "notes_on_the_results": {"notes": ["The remaining notes are on the crystal's structure and ground state.", "Only some starts reach its moments, and DFT often gives such a metal moments that the real one lacks, so this one's may not be real.", "Against the structure on which the magnetic orders were first compared, the lowest one's relaxation strains the crystal by up to 1.9% and shifts atoms by up to 0.05 Å."]}, "run_times": {"this_property": ["Our DFT code, r²SCAN single point with Bader charges (12 atoms, 150 k-points, spin-polarised): 14 min on 16 vCPUs (Intel Xeon)."]}}